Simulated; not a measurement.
{"formula": "PbNpF6", "space_group": "Fm-3m", "property": "magnetic ground state among collinear orders", "method": {"name": "r²SCAN", "program": "dft", "known_error": "On compounds of Ce, Yb and the actinides in our tests, it told rightly whether a magnet has a net moment or is an antiferromagnet in 29 of 41, and gave moments to 30 of 43 that have no magnetic order."}, "notes": ["The moments are spins alone, and a site's is that within a sphere whose radius is about 0.4 of its atom's shortest bond.", "The values with spin–orbit coupling rest on a further run, with no atom moved and the spins started along c. All the others leave it out. A small change in an actinide's spin doesn't show that the coupling matters little.", "A partly filled 5f shell has several states in r²SCAN, and a calculation can end in one that is up to 0.1 eV per atom above the lowest, with another gap and another ranking of the magnetic orders.", "The moments on neptunium are the spins alone, without the orbital moment, which opposes the spin and is usually as large or larger. The real moments on neptunium, and their order, may be quite different, or they may vanish.", "r²SCAN puts the filled 5f levels of neptunium too high and the empty ones too low, so the real gap may be much wider than r²SCAN's, as it was by 1.5 to 2 eV in our tests of three dioxides.", "With spin–orbit coupling a gap in r²SCAN is usually too narrow, so it needn't be nearer the real one than the gap without."], "caution": "Some of these results are doubtful; see the notes after them.", "values": {"magnetic_order": "ferromagnetic", "kind_of_order_is_decided_in_this_method": false, "net_moment_μB_per_formula_unit": 3.0, "magnetisation_T": 0.18, "site_moments_μB": {"Np": 2.58}, "with_spin_orbit": {"sizes_of_spin_moments_μB": {"Np": 2.45}, "net_spin_moment_μB_per_formula_unit": 2.87}, "without_it_on_the_same_k_points": {"sizes_of_spin_moments_μB": {"Np": 2.58}, "net_spin_moment_μB_per_formula_unit": 3.0}, "list_of_orders": [{"order": "spins opposed in half of the Np–Np pairs at 6.54 Å", "energy_meV_per_magnetic_atom": -0.3}, {"order": "parallel spins", "energy_meV_per_magnetic_atom": 0}, {"order": "spins opposed in 2/3 of the Np–Np pairs at 6.54 Å", "energy_meV_per_magnetic_atom": 0.0}, {"order": "no moments", "energy_meV_per_magnetic_atom": 2551}]}, "structure": {"cell": {"a": 9.242}, "sites": [["Pb", "4a", 0, 0, 0], ["Np", "4b", 0.5, 0.5, 0.5], ["F", "24e", 0.265, 0, 0]], "relaxed_in": "r²SCAN", "starting_structure": "a calculated one from the Alexandria database"}, "ground_state": {"method": "r²SCAN", "program": "dft", "energy_above_hull_meV_per_atom": 70}, "notes_on_the_results": {"notes": ["By their coarse meshes of k-points, the list's energies can be several meV off.", "The magnetic order is undecided, since the orders that were compared may have ended in different structures or states. The values are for the one that ends lowest.", "This is the lowest state found from four collinear starts. The list's distances and energies, per Np, are from rougher runs with fewer k-points, on the structure relaxed from parallel spins. With the two compared states relaxed and with the full k-points, the best other state lies 105 meV per Np higher. In the list, the state at +2551 is a metal.", "The spins lie far apart for so large a coupling. So the final difference probably comes from a distortion or a state that only one of the orders reached."]}}